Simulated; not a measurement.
{"formula": "Ta6SnSb", "space_group": "Pm-3", "property": "electric field gradients and quadrupole couplings", "method": {"name": "r²SCAN", "program": "dft", "known_error": "In our tests on 74 crystals, 83 quadrupole couplings of various elements lay typically 10% from the measured ones, and within 25% four times in five, though small ones can be far off."}, "notes": ["The gradients are for atoms at rest. Vzz is the tensor's principal value of largest size. A coupling is the size of eQVzz/h, for the isotope's tabulated quadrupole moment Q (Stone, IAEA, INDC(NDS)-0833, 2021).", "Spin–orbit coupling is left out, which can move the gradients at and beside Ta, Sn and Sb. In our tests it moved some heavy elements' by next to nothing, and Bi's in Bi₂Se₃ by over half."], "caution": "Some of these results are doubtful; see the notes after them.", "structure": {"cell": {"a": 5.282}, "sites": [["Ta", "6f", 0.2511, 0, 0.5], ["Sn", "1a", 0, 0, 0], ["Sb", "1b", 0.5, 0.5, 0.5]], "relaxed_in": "r²SCAN", "starting_structure": "a calculated one from the Open Quantum Materials Database"}, "values": {"sites": {"Ta": {"Vzz_1e21_V_per_m2": -7.21, "asymmetry": 0.93, "Vzz_axis": "along ⟨100⟩ (towards a neighbouring Ta)", "isotope": "181Ta", "quadrupole_coupling_size_MHz": 552, "highest_NQR_line_MHz": 107}, "Sn": {"Vzz_1e21_V_per_m2": 0.0}, "Sb": {"Vzz_1e21_V_per_m2": 0.0}}}, "ground_state": {"method": "r²SCAN", "program": "dft", "energy_above_hull_meV_per_atom": 0, "magnetic_order": "none"}, "notes_on_the_results": {"notes": ["By Löwdin's projections, Ta's d orbitals hold 4.21 electrons, and dxy + dx²−y² − (dxz + dyz)/2 − dz² is −0.07, with z along the axis of Vzz. These counts move charge from anions to cations, so they compare only between sites with like neighbours, and to about 0.03 electron. A positive imbalance makes Vzz more positive, but uneven p orbitals, which aren't counted, often outweigh it.", "Where the asymmetry is near 1, Vzz's sign and axis say little."]}, "run_times": {"this_property": ["r²SCAN single point with electric field gradients (8 atoms, 2,662 k-points): 8 s on 16 vCPUs (AMD EPYC).", "r²SCAN single point with electric field gradients (8 atoms, 1,372 k-points): 17 s on 4 vCPUs (AMD EPYC).", "r²SCAN single point (8 atoms, 686 k-points): 14 s on 4 vCPUs (AMD EPYC).", "Together these used 4.2 vCPU-minutes."]}}